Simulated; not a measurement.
{"formula": "LaY3Ru", "space_group": "Cm", "property": "magnetic ground state among collinear orders", "method": {"name": "r²SCAN", "program": "dft", "known_error": "On metals with no moment on V to Ni or in an f shell in our tests, it told rightly whether a magnet has a net moment or is an antiferromagnet in 4 of 7, gave moments to 7 of 18 that have no magnetic order, and made weak magnets' moments several times too large. Its competing phases and elements may have used any of our builds. Put on one zero, their energies agreed within 0.13 meV per atom in nine of ten, but about one magnetic run in fifty ended in another state."}, "notes": ["The moments are spins alone, and a site's is that within a sphere whose radius is about 0.4 of its atom's shortest bond.", "A label such as La2 counts that element's sites, in the structure's order.", "The polarisation is averaged over about 0.1 eV."], "caution": "Some of these results are doubtful; see the notes after them.", "values": {"magnetic_order": "ferromagnetic", "kind_of_order_is_decided_in_this_method": false, "net_moment_μB_per_formula_unit": 0.07, "magnetisation_T": 0.005, "site_moments_μB": {"La2": -0.04, "Y3": 0.03, "Y6": 0.11, "Ru1": 0.05, "Ru2": -0.05}, "spin_polarisation_at_fermi_level_percent": 5, "list_of_orders": [{"order": "parallel spins", "energy_meV_per_magnetic_atom": 0}, {"order": "no moments", "energy_meV_per_magnetic_atom": 12.5}]}, "structure": {"cell": {"a": 12.226, "b": 3.93, "c": 13.228, "beta": 112.29}, "sites": [["La", "2a", 0, 0, 0], ["La", "2a", 0.0979, 0, 0.2818], ["Y", "2a", 0.1038, 0, 0.6116], ["Y", "2a", 0.2323, 0, 0.8831], ["Y", "2a", 0.4197, 0, 0.3756], ["Y", "2a", 0.4429, 0, 0.7464], ["Y", "2a", 0.7767, 0, 0.1364], ["Y", "2a", 0.7803, 0, 0.516], ["Ru", "2a", 0.4246, 0, 0.1069], ["Ru", "2a", 0.7764, 0, 0.7353]], "relaxed_in": "r²SCAN", "starting_structure": "a calculated one from the Open Quantum Materials Database"}, "ground_state": {"method": "r²SCAN", "program": "dft", "energy_above_hull_meV_per_atom": 65}, "notes_on_the_results": {"notes": ["By their coarse meshes of k-points, the list's energies can be several meV off.", "The magnetic order is undecided, since the lowest states are too close to rank with confidence. The values are for one of them. DFT often gives a metal weak moments that the real one lacks, so this one's may not be real.", "No state is clearly lower than this one, of those found from 11 collinear starts. The list's distances and energies, per magnetic atom, are from rougher runs with fewer k-points, on the structure relaxed from parallel spins. With the two compared states relaxed and with the full k-points, the best other state lies 1.2 meV per magnetic atom higher. One rougher run, whose opposed spins are slight within the atomic spheres, ended 2.4 meV per magnetic atom above parallel spins, and isn't counted among the other states. The atoms that count as magnetic here are 1/6 of the Y."]}}